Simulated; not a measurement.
{"formula": "BaCuAg", "space_group": "I-4m2", "property": "orbital make-up of the electronic states", "method": {"name": "r²SCAN, with Löwdin's projections of the states", "program": "our DFT code", "known_error": "In our tests on 61 crystals, our DFT code and VASP agreed within 0.05 eV on a centre and 1 point on a share nine times in ten, but another choice of orbitals often changes a share by 10 to 60% of itself, and typically moves a centre by 0.1 eV, or by 0.3 for an early metal's d and 0.7 for a metal's p."}, "notes": ["Our DFT code projects the states on free atoms' orbitals, made orthogonal by Löwdin's method, and our own script averages over energy, so counts and shares are approximate.", "A shell's centre is the mean energy of the middle 80% of its filled states, over all its element's atoms, and its marks are the means around their 10% and 90% points. Its count includes its share of the bonds, so a formally empty shell has one too.", "Energies are from the Fermi level, and states are counted down to −12 eV, or −17 for Ba 5p. A shell may have gaps between its marks, so its centre is a mean and needn't be a level. Weight in a distant band can pull a mark far out, and the centre too.", "Densities of states are of both spins, and are converged to about 5%, except beside narrow peaks and in dips. Those at the Fermi level are averaged over about 0.1 eV, so beside a steep edge they take in its tail.", "The empty d shell of Ba is projected on for the shares, and not for the counts.", "The d shell of Ba is wide enough to take in part of the neighbours' states, so its weight at the Fermi level can be too high.", "These states are calculated without spin–orbit coupling, which would split Ba 5p."], "caution": "Some of these results are doubtful; see the notes after them.", "structure": {"cell": {"a": 4.52, "c": 16.046}, "sites": [["Ba", "2a", 0, 0, 0], ["Ba", "2c", 0, 0.5, 0.25], ["Cu", "4e", 0, 0, 0.4242], ["Ag", "4f", 0, 0.5, 0.6622]], "relaxed_in": "r²SCAN", "starting_structure": "a calculated one from the Alexandria database"}, "values": {"filled_shells": {"Ba 5p": {"electrons_per_atom": 6.0, "centre_eV": -14.09, "lower_mark_eV": -14.3, "upper_mark_eV": -13.9}, "Cu 3d": {"electrons_per_atom": 9.9, "centre_eV": -2.7, "lower_mark_eV": -3.3, "upper_mark_eV": -2.2}, "Ag 4d": {"electrons_per_atom": 9.9, "centre_eV": -5.12, "lower_mark_eV": -5.6, "upper_mark_eV": -4.4}}, "states_at_the_fermi_level_per_eV_per_atom": 0.48, "mean_states_per_eV_per_atom_in_ranges_from_the_fermi_level": {"−1.5 to 0 eV": 0.3, "−0.3 to 0 eV": 0.32, "0 to 0.3 eV": 0.52, "0 to 1.5 eV": 0.84}, "shares_at_the_fermi_level_percent": {"Ba 5d": 51, "Cu 3d": 4, "Ag 4d": 2, "the rest": 43}, "states_at_the_fermi_level_per_eV_per_atom_of_its_element": {"Ba 5d": 0.73, "Cu 3d": 0.064, "Ag 4d": 0.029}}, "ground_state": {"method": "r²SCAN", "program": "our DFT code", "energy_above_hull_meV_per_atom": 54, "magnetic_order": "none"}, "notes_on_the_results": {"notes": ["Within 1.5 eV of the Fermi level the density of states, per eV and atom and averaged over about 0.1 eV, is highest (1.38) at +1.35 eV. Within 1.5 eV of the Fermi level it is lowest (0.15) at −1.20 eV.", "The rest of the states lies in shells that aren't named, such as most elements' outer s, or in no orbital, as between the atoms. At the Fermi level it is so large that the named shells are a poor description. Most metals' empty p shells aren't projected on, so their neighbours' counts and shares take in part of that weight."]}, "run_times": {"this_property": ["Our DFT code, r²SCAN single point with density of states, 2 runs (6 atoms, 8×8×8 k-mesh, 15×15×15 k-mesh for the density of states): 46 to 48 s each on 16 vCPUs (Intel Xeon).", "Of these, the runs added for the analysis of the shells (methods run: r²SCAN) used 13 vCPU-minutes.", "Of these, the runs added for the analysis of the Fermi level (methods run: r²SCAN) used 12 vCPU-minutes.", "A calculation may also rest on runs that weren't added for it."]}}